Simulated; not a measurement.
{"step": "Co(iPr-amd)2* → Co(CH3CH(CH3)NC(CH2)NCH(CH3)CH3)(iPr-amd)* + H*", "covered_by": "N(CH3)2*, 3 in the cell, or 2.0 a nm²", "abbreviations": {"iPr-amd": "N,N'-diisopropylacetamidinate, C8H17N2"}, "face": "CoSi₂(111)", "about": "Part of a network of reactions for the thermal atomic layer deposition of CoSi2 on itself. The slab was cut from the crystal at rev-vdW-DF2's lattice (a = 5.349 Å), and is 10.7 Å thick, with its lowest 50% of atoms held and Si outermost. In rev-vdW-DF2 it had the lowest surface energy of 18 endings of 9 low-index faces that aren't polar, each in its smallest cell, at chemical potentials midway between those of the film's equilibria with its two neighbouring solids. In rev-vdW-DF2's tests of this slab with Cl, CO and an adatom, a finer k-mesh than the energies' moved an energy of adsorption by up to 0.02 eV (1.6%), a wider cell (where the site was the same) by 0.01 eV (1.2%), and more held layers by 0.09 eV (7.5%), where the percentages are of those energies' mean size.", "method": "Plane-wave PAW DFT in our DFT code. rev-vdW-DF2 made the structures and vibrations, from starts that learned potentials proposed, and r²SCAN+rVV10, optB88-vdW and RPBE are single points on those structures. optB88-vdW is close kin to rev-vdW-DF2, so their agreement shows little. RPBE has no dispersion, so it binds large fragments too weakly, to the slab and to each other. A star marks what is adsorbed. Energies are electronic, with no zero-point energy unless they say so. PET-MAD ran with D3 dispersion. The slab is Co48Si96, with its lowest 72 atoms held, in a cell of 1.49 nm² by 32.5 Å, with a dipole correction. Its k-mesh is 2×2 shifted for structures and 3×3 shifted for energies, which are extrapolated from a Gaussian smearing of 0.2 eV. Each energy had a search for lower electronic states. rev-vdW-DF2's also tested for a magnet, and the other methods have spin only where it found one. In a bond or a structure the slab's atoms are marked (s) and the layer's (l), and z is from the slab's highest atom under the layer alone. Atoms count as bonded within 1.22 times the sum of their covalent radii plus 0.1 Å, and hollows of different stacking aren't told apart. Wavenumbers are with the slab held still, so by the reduced mass the stretch of a bond to one of its atoms is too low, by up to about half where that atom is much the lighter. The layer is held still too, so the stretch of a heavy atom's bond to one of its light atoms can be several times too low. The layer's copies are spectators, and whatever the equation names is added to them. Every structure has that same count, which stay whole on the slab but are arranged anew, and its energy is taken against the layer alone, as its own search arranged it, which needn't be the lowest way. What is added can squeeze the spectators into the rest of a small cell, which can cost more than on a wide face at this coverage. Only a metal atom that is added, bare or in a complex, may bond to spectators, and not if one of its ligands is their like. Any other bond to one counts as another species, and so as another step. Whether such a layer would form, or last at a process's temperature, isn't tested here. Each reactant and product is at its lowest found, in a cell of its own with the whole layer. But Co(iPr-amd)2* was sought by landing the free molecule, so a lower form may lie behind a barrier. A path may pass through such a form, and the values still count from the given one.", "the_layer_alone_in_rev-vdW-DF2": {"copies_by_their_bonds": {"N to 1 Co and 1 Si": 3}}, "search": "The learned potential PET-MAD began 18 scans and 40 guesses with the bonds half made, tried tops in 112 further arrangements of the spectators, and refined the lowest. A further search put DFT's top on the clean face among the spectators. DFT tried only the lowest few paths, and a lower one may exist. Moves between sites, of the spectators too, are taken to be faster than the step.", "known_errors": ["Against 15 barriers of small molecules on Ru, Rh, Ir and NiAl, derived from measurements (three are those of functionals that match molecular beams, one of them RPBE), the mean absolute error was 0.41 eV (46% of the mean size) in rev-vdW-DF2, 0.50 (55%) in r²SCAN+rVV10, 0.35 (39%) in optB88-vdW and 0.16 (18%) in RPBE. On average rev-vdW-DF2 put the 7 from the gas 0.56 eV (77%) too low, the 5 splittings on the surface 0.29 eV (31%) too low and the 3 recombinations 0.28 eV (22%) too high. In rev-vdW-DF2, 29 differences between them of over 0.2 eV (0.87 on average) were 58% off, and 86% had the right sign. So rev-vdW-DF2 missed our pass mark (0.2 eV and 25%, with differences under 50% off and 85% right in sign). RPBE met it. Trends between faces are barely tested. No measured case had a halogen, a precursor or a large ligand, or was on Mo or a silicide.", "In all 26 whole reactions that were checked against tabulated enthalpies (of metal halides, carbonyls and RuO₄), all four methods put the way from the gaseous precursor to the film too far uphill, by a mean 1.6 to 1.9 eV a molecule (47% to 57% of the mean size). Their spread doesn't show this error, and how it's shared among the steps is unknown.", "That check is of clean faces. Among spectators only two values were checked, water's binding among O on Ru and CO's barrier to burning among O on Rh (with 0.44 of a layer, against the measured 0.5), and the mean absolute error was 0.18 eV (20% of the mean size) in rev-vdW-DF2, 0.33 (37%) in r²SCAN+rVV10, 0.18 (21%) in optB88-vdW and 0.27 (30%) in RPBE. These are too few for a pass.", "A lower arrangement may exist. A fragment that is no step's reactant has seldom had such a start.", "It found one for 1 of the 2 that had none.", "In 14 random cases with no spin in the narrower cells, VASP's r²SCAN+rVV10 gave the saddles' heights over their two ends within 0.008 eV of this program's on average (1.0% of their mean size), and 0.04 eV at worst."], "outcome": "The top is a saddle that was converged on DFT's forces, with a negative curvature along its mode. DFT relaxations from its two sides gave the structures before and after it. Those could stop at 0.05 eV/Å, so either may be a shelf and no true minimum.", "top_above_the_reactants_eV": {"covered": {"rev-vdW-DF2": 1.1, "r²SCAN+rVV10": 1.1, "optB88-vdW": 1.13, "RPBE": 2.18, "range": "1.08 eV, 78% of their mean size (0.03 eV without RPBE)"}}, "top_above_the_free_molecule_eV": {"covered": {"rev-vdW-DF2": -0.27, "r²SCAN+rVV10": 0.12, "optB88-vdW": -0.65, "RPBE": 3.03, "range": "3.68 eV, 362% of their mean size (0.77 eV without RPBE)", "signs": "differ"}}, "rates": {"about": "By transition-state theory, at kT/h over the highest in free energy of the top and the two sides, with no tunnelling, diffusion or count of equivalent paths. Where two fragments meet, a constant is per site, and is to be multiplied by both coverages. The adsorbate's atoms vibrate harmonically on a rigid slab, with imaginary modes and those under 50 cm⁻¹ raised to that, which understates the entropy of what is loosely bound. They leave out the layer's own vibrations and the entropy of its arrangements. The products apart have no energy here, so no rise to them is counted.", "°C": [200, 300, 400], "forward": {"rev-vdW-DF2_zero_point_change_to_the_top_eV": -0.18, "rev-vdW-DF2_prefactor_over_the_top_at_300_°C_per_s": "2.3e+11", "log10_rate_constant_per_s": {"rev-vdW-DF2": [1.6, 3.3, 4.5], "r²SCAN+rVV10": [1.6, 3.3, 4.5], "optB88-vdW": [1.2, 3.0, 4.3], "RPBE": [-9.9, -6.2, -3.5], "range": [11.5, 9.5, 8.0], "range_without_RPBE": [0.4, 0.3, 0.2]}}, "from_the_gas": {"about": "Of an ideal gas that is trapped at every collision, and then either leaves or takes this step, on 15 sites a nm². It assumes a free way to where the path begins, which may be a ready hole in the layer, so the real chance may be orders of magnitude lower.", "collisions_per_site_and_s_at_10_Pa": [4400.0, 4000.0, 3700.0], "log10_chance_per_collision_if_the_way_in_is_free": {"rev-vdW-DF2": [-4.2, -4.8, -5.2], "r²SCAN+rVV10": [-8.2, -8.1, -8.0], "optB88-vdW": [-0.4, -1.5, -2.3], "RPBE": [-39.2, -33.7, -29.8], "range": [38.8, 32.2, 27.5], "range_without_RPBE": [7.8, 6.6, 5.7]}}}, "in_rev-vdW-DF2": {"apart": {"Co(iPr-amd)2*": "it lies clear of the slab"}, "along_the_path": {"before": {"eV_against_the_top_on_the_structures_mesh": -1.06, "parting_C2–H5_Å": 1.1, "bonded": "it lies clear of the slab"}, "top": {"eV_against_the_top_on_the_structures_mesh": 0.0, "parting_C2–H5_Å": 1.68, "bonded": "H to 1 Co and 1 Si"}, "after": {"eV_against_the_top_on_the_structures_mesh": -0.89, "parting_C2–H5_Å": 2.84, "bonded": "C to 1 Si; H to 1 Co and 1 Si; N to 1 Si"}}, "at_the_top": {"bonds_to_the_slab_Å": {"H5–Co(s)": [1.79], "H5–Si(s)": [1.83]}, "own_bonds_Å": {"Co1–C6": 2.37, "C2–C6": 1.4, "Co1–N7": 1.87, "C6–N7": 1.36, "N7–C8": 1.46, "C8–C10": 1.53, "C8–C14": 1.54, "Co1–N18": 1.92, "C6–N18": 1.38, "N18–C19": 1.47, "C19–C21": 1.54, "C19–C25": 1.52, "C29–C33": 1.5, "Co1–N34": 1.92, "C33–N34": 1.34, "N34–C35": 1.46, "C35–C37": 1.53, "C35–C41": 1.53, "Co1–N45": 1.92, "C33–N45": 1.34, "N45–C46": 1.46, "C46–C48": 1.53, "C46–C52": 1.53}, "bader_charge_e": -0.26, "bader_charges_e": {"Co1": 0.99, "C2": -0.13, "C6": 0.85, "N7": -1.09, "C8": 0.37, "C10": 0.02, "C14": 0.02, "N18": -1.04, "C19": 0.36, "C21": 0.01, "C25": 0.02, "C29": 0.01, "C33": 0.99, "N34": -1.13, "C35": 0.38, "C37": 0.02, "C41": 0.01, "N45": -1.11, "C46": 0.39, "C48": 0.02, "C52": 0.02}, "work_function_eV": {"the_layer_alone": 3.8, "with_it": 3.34}, "moment_of_the_cell_μB": 1.44, "wavenumbers_cm-1": "938i 39 44 47 54 63 67 70 81 87 89 100 108 118 125 139 141 147 160 170 172 186 192 201 221 230 235 238 251 255 260 262 278 285 289 301 325 340 360 395 399 404 406 417 420 456 460 475 499 526 539 540 591 618 661 683 786 792 819 825 849 854 874 889 894 896 899 903 913 917 921 921 928 933 959 980 991 999 1056 1070 1101 1102 1105 1107 1122 1126 1134 1144 1149 1164 1183 1195 1281 1292 1307 1308 1319 1319 1328 1330 1334 1336 1337 1340 1342 1346 1357 1360 1361 1363 1386 1404 1415 1421 1423 1426 1428 1430 1432 1434 1436 1439 1439 1443 1448 1451 1453 1456 1459 1471 1477 1495 2852 2854 2925 2931 2931 2938 2938 2940 2940 2946 2959 2976 2977 2988 2996 3000 3001 3001 3003 3004 3005 3006 3007 3008 3014 3017 3027 3027 3034 3041 3057 3069 3138", "to_the_nearest_spectators_Å": ["H36–H(l) 2.20", "H42–H(l) 2.22", "H12–H(l) 2.28"]}}, "notes": ["Each method takes the free molecule at its own lowest spin, with 1 unpaired electron in rev-vdW-DF2, but 3 in r²SCAN+rVV10 and 3 in RPBE. On the surface they all began from rev-vdW-DF2's spin, so one that favours another may bind it too weakly, by up to several tenths of an eV.", "Co(iPr-amd)2* is bound differently on the clean face (Co to 1 Co and 1 Si; N to 1 Si (×2)), so the two faces' values are of unlike states.", "The two faces' tops are bound in unlike ways, so their difference includes a change of path.", "In RPBE the reactant lies above the free molecule at this structure, so barriers and rates from that state mean little there."], "run_times": ["a search for a fragment's layers with the learned potential PET-MAD (234 atoms): 5,157 s on 16 vCPUs (AMD EPYC).", "anneals by molecular dynamics, and relaxations with a learned potential, and not DFT (171 atoms): 37 s on one shared H100.", "relaxations with a learned potential, and not DFT (171 atoms): 1 s on one shared H100.", "rev-vdW-DF2 relaxation of a slab in our DFT code, 4 runs (171 atoms): 113 to 243 s each on 16 vCPUs (AMD EPYC, Intel Xeon).", "rev-vdW-DF2 single point on a slab in our DFT code, with a search for lower electronic states, 3 runs (171 atoms): 74 to 1,083 s each on 16 vCPUs (AMD EPYC, Intel Xeon).", "a search for a fragment's poses with the learned potential PET-MAD (199 atoms): 2,814 s on 16 vCPUs (AMD EPYC).", "a search for a step's saddles with the learned potential PET-MAD, 3 runs (199 to 226 atoms): 2,824 to 6,356 s each on 16 vCPUs (AMD EPYC).", "a search for a fragment's poses among spectators with the learned potential PET-MAD (226 atoms): 1,848 s on 16 vCPUs (AMD EPYC).", "rev-vdW-DF2 search for a saddle and its ends in our DFT code, with the learned potential PET-MAD choosing the steps (226 atoms): 8,101 s on 32 vCPUs (Intel Xeon).", "r²SCAN+rVV10 single point on a slab in our DFT code, with a search for lower electronic states (171 atoms): 585 s on 16 vCPUs (Intel Xeon).", "optB88-vdW single point on a slab in our DFT code, with a search for lower electronic states (171 atoms): 96 s on 16 vCPUs (AMD EPYC).", "RPBE single point on a slab in our DFT code, with a search for lower electronic states (171 atoms): 154 s on 16 vCPUs (Intel Xeon).", "rev-vdW-DF2 single point on a slab in our DFT code, with a search for lower electronic states (226 atoms): 476 s on 32 vCPUs (AMD EPYC).", "r²SCAN+rVV10 single point on a slab in our DFT code, with a search for lower electronic states (226 atoms): 783 s on 32 vCPUs (AMD EPYC).", "optB88-vdW single point on a slab in our DFT code, with a search for lower electronic states (226 atoms): 433 s on 32 vCPUs (AMD EPYC).", "RPBE single point on a slab in our DFT code, with a search for lower electronic states (226 atoms): 289 s on 32 vCPUs (AMD EPYC).", "rev-vdW-DF2 force constants of an adsorbate by finite differences in our DFT code, 10 runs (226 atoms): 1,061 to 1,547 s each on 32 vCPUs (AMD EPYC)."]}